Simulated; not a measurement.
{"title": "Cl• breaking the last Si–N back bond of (*N)SiF₃, from the Si side, on amorphous Si₃N₄ with 4.3 F and 4.3 NH per nm² (after 2 HF), at site 1", "sort": "a radical's attack on the last back bond", "process": "chemical etching, by neutral molecules or atoms in a vacuum, with no ions, light or solvent", "equation": "(*N)SiF₃ + Cl(g) → *N• + SiClF₃(g)", "notation": "A star marks an atom that is bound to the rest of the solid, a dot a dangling bond, and (g) one molecule or atom in the gas.", "surface": "amorphous Si₃N₄ with 4.3 F and 4.3 NH per nm². The surface had already been through (*N)₃SiF + HF(g) → (*N)₂SiF₂ + *NH. Then came (*N)₂SiF₂ + HF(g) → (*N)SiF₃ + *NH. Each earlier step gave the lowest such product that a search found, whatever its barrier. The values are those of this slab's site 1 alone, and a glass's other sites can differ widely, even with the same formula.", "molecules": ["Cl, chlorine atom"], "series": [{"series": "A radical breaks one of a surface atom's bonds (the surface: amorphous Si₃N₄ with 4.3 F and 4.3 NH per nm²; the site: 1; the bond: to *N (a back bond); the atom's end groups: F₃; the atom's bonds to the solid: 1; the atom that the radical attacks: the reacting one; the earlier steps: 2 × HF)", "what_changes": "the etchant", "here": "Cl"}, {"series": "A radical breaks one of a surface atom's bonds (the etchant: Cl; the atom's end groups: F₃; the atom's bonds to the solid: 1; the atom that the radical attacks: the reacting one; the earlier steps: 2 × HF; the kind of bond: one to the solid)", "what_changes": "the surface and its site", "here": "amorphous Si₃N₄ with 4.3 F and 4.3 NH per nm²; site 1; (*N)SiF₃; bond to *N (a back bond)"}, {"series": "A radical breaks one of a surface atom's bonds (the etchant: Cl; the surface: amorphous Si₃N₄ with 4.3 F and 4.3 NH per nm²; the site: 1; the atom's end groups at first: F; the atom that the radical attacks: the reacting one; the kind of bond: one to the solid; the earlier steps' gas: HF)", "what_changes": "the number of earlier steps on that atom", "here": "2, (*N)SiF₃, bond to *N (a back bond)"}], "method": {"slab": "The slab was cut from a glass that learned NEP potentials quenched from the melt, and that r²SCAN+rVV10 relaxed to zero stress. Its lower part is held, and the cut bonds there are capped with H. The learned PET-MAD-S 1.6 annealed both the glass and the slab's top, and r²SCAN+rVV10 then chose among several forms. For this record DFT relaxed all but the 39 held atoms of the slab's 99 (Si₃₁N₄₁H₂₀F₇), in a periodic cell of 10.73 by 10.87 Å at 87° (1.16 nm²) that is 25 Å high.", "dft": "Plane-wave PAW DFT, with a cutoff of 570 eV (around which the plane waves fade out), the Γ point alone, Gaussian smearing of 0.01 eV and a dipole correction. Each gas is one molecule in a box, at the same cutoff. Structures were converged on r²SCAN+rVV10's own forces, to 0.03 eV/Å unless a doubt says otherwise, by our optimiser, in which a learned potential only chooses the next point. Each energy is then a single point with a search for lower electronic states, magnetic ones included. The values in HSE06-D3(BJ), rev-vdW-DF2 and RPBE are such single points on r²SCAN+rVV10's structures, and not those methods' own minima or saddles. RPBE has no dispersion term, so can put a state that dispersion binds, as it does a large adsorbed molecule, far too high.", "search": "Paths were searched with the potential PET-MAD (PET-MAD-S 1.6, learned from r²SCAN without spin), with D3(BJ) added. From 1 choice of reacting atoms it relaxed 80 poses with the bonds half made, tried to climb from 1 of them to saddles, and drove the bonds from 10 other starts, and found 10 paths, repeats included. One of the lowest paths was then tried in DFT. Each saddle has a negative curvature in DFT, and was followed down on both sides. A lower path, or another reaction altogether, may exist. Any barrier between the gas and the path's start wasn't searched for in DFT. Beside those counts, a second search from 21 new starts, with another learned potential, offered DFT two further paths. The path that is given came from it. Paths that begin after some other reaction were refused. The lowest product was also sought by a second search, from new starts. In a further try DFT led the etchant to the bond along 5 open lines, which PET-MAD had helped to choose. On a line, one of the etchant's atoms was held near points 0.2 Å apart while the rest relaxed roughly, and was then let go. Saddles were sought freely from the humps of any line that ended as asked. Of 5 starts, 2 gave the step's new bonds with no other change, and none took the etchant to another atom or bond. That gave no sound path that is over 0.1 eV lower. The adsorbed complex was relaxed from a minimum that this try or an earlier search had met.", "zero_point_terms": "They are harmonic, from the vibrations of 8 atoms at and around the reacting bonds, with all the others held.", "warnings": "The optimiser's points go through the program's interface for dynamics, which can warn of a trajectory's energy whenever the search jumps to an unrelated structure. A real change of electronic state at a given structure shows against its single point, and is then listed as a doubt."}, "known_errors": ["For five abstractions of H from silanes and germane by H or Br atoms in the gas, whose measured activation energies are 0.03 to 0.22 eV, r²SCAN+rVV10 and HSE06-D3(BJ) gave no barrier, and CCSD(T) on r²SCAN+rVV10's paths was 67% too low, so all missed our mark. The highest step of one atom's removal didn't predict the measured activation energies of eight whole etches of Si and SiO₂, and missed our mark. Three of those, all by halogens or their atoms, had a stage for which no path to a stable product was found, and the other five were off by 0.8 eV on average (about 80%).", "In a random 44 steps with a whole barrier, a harder search from another seed moved that by a mean 0.04 eV (3%), and lowered no highest saddle by over 0.05 eV, but in two it found only a barrier 0.3 or 0.5 eV (5 or 48%) higher. Of eight with a partial or stray path, it lowered one by 1.05 eV (75% of those barriers' mean). Of 11 with no barrier, it gave a saddle in one. ", "Energies are electronic ones, extrapolated to no smearing, with no zero-point, thermal or entropy terms and no spin–orbit coupling. They hold for this slab and coverage, and the slab's size wasn't varied for this case.", "A surface that earlier steps prepared may not be in its lowest form. ", "A radical's barrier depends on the side from which it comes, and even a harder search can miss the best side. "], "doubts": ["Semilocal DFT spreads an unpaired electron too widely, which usually lowers a radical's barriers, and can remove them.", "Spin–orbit coupling is left out. It lowers a free halogen atom more than a bound one, so energies from the gas are too low, slightly for Cl and most for I.", "This is one patch of 1.2 nm² of one glass, whose sites differ from each other and from other patches'. Its top has tetrahedra that share an edge, which may be unusually reactive.", "Some of these results are doubtful; see the notes after them."], "reacting_bonds": {"mechanism_searched": "The radical binds to the reacting Si atom, and the bond parts. An attack on the bond's other atom is another step.", "site_and_mechanism": "directly", "bonds_to_form": ["Si71–Cl100"], "bonds_to_break": ["Si71–N70"]}, "outcome": "One saddle was found on the path. The step's largest rise is from the adsorbed complex to the products apart. The path's end is barely a minimum, and would hardly last.", "values": [{"quantity": "barrier", "definition": "The energy of the saddle less that of the adsorbed complex. The path itself starts 0.50 eV above the latter, and no barrier between those two was calculated.", "eV": {"r²SCAN+rVV10": 1.11, "HSE06-D3(BJ)": 1.21, "rev-vdW-DF2": 1.11, "RPBE": 0.7}, "agreement": "The slab's 3 methods with dispersion span 0.10 eV, or 9% of r²SCAN+rVV10's value.", "zero_point_term_to_add_eV": {"r²SCAN+rVV10": -0.04}}, {"quantity": "saddle's energy from the gas", "definition": "The energy of the saddle less that of the reactants apart. It's negative where the saddle lies below the gas's level.", "eV": {"r²SCAN+rVV10": -0.12, "HSE06-D3(BJ)": 0.13, "rev-vdW-DF2": -0.15, "RPBE": 0.0}, "agreement": "The slab's 3 methods with dispersion disagree on the sign, and span 0.28 eV, or 233% of r²SCAN+rVV10's value.", "zero_point_term_to_add_eV": {"r²SCAN+rVV10": -0.02}}, {"quantity": "reverse barrier", "definition": "The energy of the saddle less that of the path's end.", "eV": {"r²SCAN+rVV10": 0.02, "HSE06-D3(BJ)": 0.01, "rev-vdW-DF2": 0.0, "RPBE": 0.09}, "agreement": "The slab's 3 methods with dispersion span 0.02 eV.", "zero_point_term_to_add_eV": {"r²SCAN+rVV10": 0.0}}, {"quantity": "largest rise", "definition": "Each method's own largest rise from one state to a later one, between the reactants and the products, among the states that it calculated. In r²SCAN+rVV10 it's from the adsorbed complex to the products apart.", "eV": {"r²SCAN+rVV10": 1.56, "HSE06-D3(BJ)": 1.67, "rev-vdW-DF2": 1.49, "RPBE": 0.7}, "agreement": "The slab's 3 methods with dispersion span 0.18 eV, or 12% of r²SCAN+rVV10's value.", "zero_point_term_to_add_eV": {"r²SCAN+rVV10": -0.06}}, {"quantity": "adsorption energy", "definition": "The energy of the adsorbed complex less that of the reactants apart. It's negative where the gas binds, before it reacts. Only places near the reacting sites were searched.", "eV": {"r²SCAN+rVV10": -1.23, "HSE06-D3(BJ)": -1.08, "rev-vdW-DF2": -1.26, "RPBE": -0.7}, "agreement": "The slab's 3 methods with dispersion agree on the sign, and span 0.18 eV, or 15% of r²SCAN+rVV10's value. RPBE, without dispersion, has the same sign as r²SCAN+rVV10.", "zero_point_term_to_add_eV": {"r²SCAN+rVV10": 0.02}}, {"quantity": "reaction energy", "definition": "The energy of the products apart less that of the reactants apart. It's negative where the step releases energy. The surface after was relaxed from this path's end, and may not be in its lowest form.", "eV": {"r²SCAN+rVV10": 0.33, "HSE06-D3(BJ)": 0.59, "rev-vdW-DF2": 0.23, "RPBE": -0.21}, "agreement": "The slab's 3 methods with dispersion agree on the sign, and span 0.36 eV, or 109% of r²SCAN+rVV10's value. RPBE, without dispersion, has the opposite sign to r²SCAN+rVV10.", "zero_point_term_to_add_eV": {"r²SCAN+rVV10": -0.03}}, {"quantity": "reaction energy before anything leaves", "definition": "The energy of the path's end less that of the reactants apart.", "eV": {"r²SCAN+rVV10": -0.14, "HSE06-D3(BJ)": 0.12, "rev-vdW-DF2": -0.15, "RPBE": -0.1}, "agreement": "The slab's 3 methods with dispersion disagree on the sign, and span 0.27 eV, or 193% of r²SCAN+rVV10's value. RPBE, without dispersion, has the same sign as r²SCAN+rVV10.", "zero_point_term_to_add_eV": {"r²SCAN+rVV10": -0.02}}, {"quantity": "desorption energy of what leaves", "definition": "The energy of the products apart less that of the path's end. It includes the surface's relaxation afterwards, and no barrier to it was searched for.", "eV": {"r²SCAN+rVV10": 0.47, "HSE06-D3(BJ)": 0.47, "rev-vdW-DF2": 0.38, "RPBE": -0.11}, "agreement": "The slab's 3 methods with dispersion agree on the sign, and span 0.09 eV, or 19% of r²SCAN+rVV10's value. RPBE, without dispersion, has the opposite sign to r²SCAN+rVV10.", "zero_point_term_to_add_eV": {"r²SCAN+rVV10": -0.02}}], "rate_constants": {"about": "log₁₀ of rates in s⁻¹ over one saddle at one site, by harmonic transition-state theory. Each takes its method's energies, and r²SCAN+rVV10's quantum vibrations of the atoms that the zero-point terms cover, with those under 50 cm⁻¹ raised to that. The spread is that of the methods with dispersion. It isn't the whole error, since tunnelling, other paths, anharmonic motion and the other atoms' entropy are left out. None is given where a barrier is too low for the theory, or from a molecule that the method binds by under 3kT. They haven't been checked against measurements, and aren't rates of growth or etching.", "tables": [{"of": "From the gas over the saddle. It's for a free site and an ideal gas at 1 Torr, and holds while adsorbed molecules mostly desorb again. None is given where they would mostly fill the site. The products lie above this saddle, so the whole step can be far slower.", "rates": [{"celsius": 600, "log10_per_second": {"r²SCAN+rVV10": 4.7, "HSE06-D3(BJ)": 3.3, "rev-vdW-DF2": null, "RPBE": 4.0}}]}, {"of": "From the adsorbed complex over the saddle. The molecule can desorb instead, so this doesn't rank gases by how readily they react. The products lie above this saddle, so the whole step can be far slower.", "rates": [{"celsius": 25, "log10_per_second": {"r²SCAN+rVV10": -5.7, "HSE06-D3(BJ)": -7.4, "rev-vdW-DF2": -5.8, "RPBE": 1.3}, "spread_in_decades": 1.7}, {"celsius": 250, "log10_per_second": {"r²SCAN+rVV10": 2.2, "HSE06-D3(BJ)": 1.2, "rev-vdW-DF2": 2.2, "RPBE": 6.2}, "spread_in_decades": 1.0}, {"celsius": 600, "log10_per_second": {"r²SCAN+rVV10": 6.4, "HSE06-D3(BJ)": 5.9, "rev-vdW-DF2": 6.4, "RPBE": 8.8}, "spread_in_decades": 0.5}]}]}, "notes": ["A separate search over sites and conformers found no product of this equation alone that lies more than 0.05 eV below this path's."], "states": {"about": "All of these are r²SCAN+rVV10's, unless a key names another method. An atom's number is its place in the cell, and a bonded neighbour is any atom within about 1.3 times the sum of the covalent radii, which at a saddle can be a mere contact. Energies count from the surface before the step, with any arriving gas far away. An imaginary wavenumber is from DFT's curvature along a direction that the optimiser's model gave, so its size is a lower limit. Atoms' moments are Hirshfeld's. A slab's gap and edges are those of the whole thin slab at its k-points, surface states and underside included, so they aren't the material's own. Where a molecule has no bound empty level, its LUMO is a state of its box. The dipole is the whole cell's, and is positive where its positive end is on top.", "in_order": [{"state": "the surface before the step", "is": "a minimum", "lengths_Å": {"Si71–N70": 1.67}, "bonded_neighbours_Å": {"N70": "Si71 1.67, Si69 1.72, Si60 1.78", "Si71": "F98 1.57, F95 1.58, F96 1.58, N70 1.67"}, "bader_charges_e": {"N70": -2.41, "Si71": 3.35}, "gap_eV": {"r²SCAN+rVV10": 4.23, "HSE06-D3(BJ)": 5.12}, "band_edges_from_the_vacuum_eV": {"r²SCAN+rVV10": {"highest_filled": -6.18, "lowest_empty": -1.94}, "HSE06-D3(BJ)": {"highest_filled": -6.85, "lowest_empty": -1.73}}, "dipole_e_Å": -0.56}, {"state": "the arriving gas", "is": "an atom of Cl", "bonded_neighbours_Å": {"Cl100": "none"}, "bader_charges_e": {"Cl100": 0.0}, "moments_muB": {"molecule": 1.0, "Cl100": 1.0}}, {"state": "the adsorbed complex", "is": "a minimum off the path, the lowest that was found with the gas whole, which may lie at another site", "energy_eV": -1.23, "lengths_Å": {"Cl100–N72": 2.48, "Cl100–H97": 2.25}, "bonded_neighbours_Å": {"N72": "H90 1.01, Si69 1.78, Si59 1.78", "H97": "N58 1.03", "Cl100": "none"}, "bader_charges_e": {"N72": -1.67, "H97": 0.45, "Cl100": -0.41}, "moments_muB": {"cell": 1.0, "Cl100": 0.5, "N72": 0.39}, "gap_eV": {"r²SCAN+rVV10": 1.37, "HSE06-D3(BJ)": 2.35}, "dipole_e_Å": -0.86}, {"state": "the path's start", "is": "a minimum", "energy_eV": -0.73, "lengths_Å": {"Si71–Cl100": 3.26, "Si71–N70": 1.69}}, {"state": "the saddle", "is": "a saddle", "energy_eV": -0.12, "lengths_Å": {"Si71–Cl100": 2.01, "Si71–N70": 2.63}, "angles_deg": {"N70–Si71–Cl100": 83}, "imaginary_wavenumber_per_cm": 36, "bonded_neighbours_Å": {"N70": "Si69 1.73, Si60 1.74", "Si71": "F95 1.58, F98 1.58, F96 1.58, Cl100 2.01", "Cl100": "Si71 2.01"}, "bader_charges_e": {"N70": -1.76, "Si71": 3.31, "Cl100": -0.77}, "moments_muB": {"cell": 1.0, "N70": 0.62, "N67": 0.16}, "gap_eV": {"r²SCAN+rVV10": 0.86, "HSE06-D3(BJ)": 1.83}, "dipole_e_Å": -0.72}, {"state": "the path's end", "is": "a minimum", "energy_eV": -0.14, "lengths_Å": {"Si71–Cl100": 2.0, "Si71–N70": 3.14}, "bonded_neighbours_Å": {"N70": "Si69 1.72, Si60 1.73", "Si71": "F98 1.57, F95 1.57, F96 1.57, Cl100 2.00", "Cl100": "Si71 2.00"}, "bader_charges_e": {"N70": -1.75, "Si71": 3.32, "Cl100": -0.77}, "moments_muB": {"cell": 1.0, "N70": 0.64, "N67": 0.14}, "gap_eV": {"r²SCAN+rVV10": 0.95, "HSE06-D3(BJ)": 1.94}, "dipole_e_Å": -0.48}, {"state": "the surface after the step", "is": "a minimum", "bonded_neighbours_Å": {"N70": "Si69 1.72, Si60 1.73"}, "bader_charges_e": {"N70": -1.75}, "moments_muB": {"cell": 1.0, "N70": 0.66, "N67": 0.12}, "gap_eV": {"r²SCAN+rVV10": 0.98, "HSE06-D3(BJ)": 1.98}, "band_edges_from_the_vacuum_eV": {"r²SCAN+rVV10": {"highest_filled": -6.04, "lowest_empty": -5.06}, "HSE06-D3(BJ)": {"highest_filled": -6.66, "lowest_empty": -4.68}}, "dipole_e_Å": -0.48}, {"state": "the leaving gas", "is": "a molecule of SiClF₃", "lengths_Å": {"Si71–Cl100": 2.0}, "bonded_neighbours_Å": {"Si71": "F98 1.56, F95 1.56, F96 1.56, Cl100 2.00", "Cl100": "Si71 2.00"}, "bader_charges_e": {"Si71": 3.32, "Cl100": -0.77}, "homo_lumo_gap_eV": {"r²SCAN+rVV10": 8.66, "HSE06-D3(BJ)": 9.2}}]}, "structures": {"about": "Positions in Å of the reacting groups and the atoms that hold them, with the vacuum along +z. The minima and saddles are r²SCAN+rVV10's. The slab is periodic in its plane, so two bonded atoms may be printed a cell apart.", "the path's start": "Si60 4.50 10.64 12.29; Si69 2.20 9.30 12.92; N70 3.28 10.47 13.53; Si71 2.97 11.24 15.00; F95 1.49 11.83 14.93; F96 3.87 12.52 15.19; F98 2.98 10.32 16.25; Cl100 6.04 10.19 15.27", "the saddle": "Si60 4.47 10.64 12.24; Si69 2.23 9.25 12.97; N70 3.38 10.39 13.57; Si71 4.24 11.17 15.93; F95 3.38 12.37 15.38; F96 5.54 10.87 15.09; F98 4.83 11.78 17.26; Cl100 3.24 9.53 16.55", "the path's end": "Si60 4.46 10.64 12.25; Si69 2.23 9.26 12.98; N70 3.36 10.41 13.58; Si71 4.80 11.63 16.08; F95 4.07 12.77 15.29; F96 5.81 10.88 15.14; F98 5.67 12.34 17.17; Cl100 3.52 10.38 16.97"}, "notes_on_the_results": {"doubts": ["The path's start lies 0.50 eV above the adsorbed complex. No path up to it was converged, so a higher saddle may lie there."]}, "run_times": ["search for the lowest product with the learned potential PET-MAD and D3(BJ), 3 runs (97 to 100 atoms): 398 to 584 s each on 16 vCPUs (AMD EPYC).", "r²SCAN+rVV10 relaxation, with the learned potential PET-MAD choosing the steps, 13 runs (95 to 100 atoms): 46 to 632 s each on 16 vCPUs (AMD EPYC, Intel Xeon, Intel Xeon 6975P-C).", "r²SCAN+rVV10 single point, with a search for lower electronic states, 16 runs (95 to 100 atoms): 29 to 287 s each on 16 vCPUs (AMD EPYC, Intel Xeon, Intel Xeon 6975P-C, Intel Xeon Platinum 8259CL).", "r²SCAN+rVV10 relaxation of a molecule in the DFT code, with the learned potential PET-MAD choosing the steps, 4 runs (1 to 5 atoms): 11 to 86 s each on 8 vCPUs (AMD EPYC, Intel Xeon).", "r²SCAN+rVV10 single point of a molecule in the DFT code, with a search for lower electronic states, 4 runs (1 to 5 atoms): 17 to 131 s each on 8 vCPUs (AMD EPYC, AMD EPYC 9755).", "relaxations with the learned potential PET-MAD and D3(BJ) (99 atoms): 366 s on 8 vCPUs (Intel Xeon).", "search for the step's paths with the learned potential PET-MAD and D3(BJ) (100 atoms): 1,114 s on 16 vCPUs (AMD EPYC).", "starts for a second search with the learned potential PET-MAD and D3(BJ) (100 atoms): 264 s on 8 vCPUs (Intel Xeon).", "searches for saddles and their ends with a learned potential, and not DFT (100 atoms): 89 s on one shared H100.", "single points on a second search's paths with the learned potential PET-MAD and D3(BJ) (100 atoms): 307 s on 4 vCPUs (AMD EPYC).", "r²SCAN+rVV10 search for saddles and their ends in the DFT code, with the learned potential PET-MAD choosing the steps (100 atoms): 1,017 s on 16 vCPUs (AMD EPYC).", "first guesses at the step's saddles with the learned potential PET-MAD and D3(BJ) (100 atoms): 403 s on 16 vCPUs (AMD EPYC).", "relaxations with a learned potential, and not DFT (95 atoms): 18 s on one shared H100.", "checks of the proposed structures with the learned potential PET-MAD and D3(BJ) (100 atoms): 128 s on 8 vCPUs (AMD EPYC).", "rev-vdW-DF2 single point of a molecule in the DFT code, with a search for lower electronic states, 2 runs (1 to 5 atoms): 27 to 84 s each on 8 vCPUs (AMD EPYC).", "RPBE single point of a molecule in the DFT code, with a search for lower electronic states, 2 runs (1 to 5 atoms): 15 to 26 s each on 8 vCPUs (AMD EPYC).", "HSE06-D3(BJ) single point of a molecule in the DFT code, with a search for lower electronic states, 2 runs (1 to 5 atoms): 30 to 34 s each on 8 vCPUs (AMD EPYC).", "rev-vdW-DF2 single point, with a search for lower electronic states (99 atoms): 29 s on 16 vCPUs (AMD EPYC).", "RPBE single point, with a search for lower electronic states (99 atoms): 22 s on 16 vCPUs (AMD EPYC).", "HSE06-D3(BJ) single point, with a search for lower electronic states (99 atoms): 12 s on one H100.", "rev-vdW-DF2 single points on 4 structures in the DFT code, with a search for lower electronic states, 2 runs (100 atoms): 242 to 405 s each on 16 vCPUs (Intel Xeon).", "RPBE single points on 4 structures in the DFT code, with a search for lower electronic states, 2 runs (100 atoms): 198 to 322 s each on 16 vCPUs (AMD EPYC, Intel Xeon).", "HSE06-D3(BJ) single points on 4 structures in the DFT code, with a search for lower electronic states, 2 runs (100 atoms): 67 to 76 s each on one H100.", "r²SCAN+rVV10 force constants by finite differences in the DFT code, 6 runs (95 to 100 atoms): 221 to 1,134 s each on 16 vCPUs (AMD EPYC, Intel Xeon).", "r²SCAN+rVV10 force constants by finite differences in the DFT code, 2 runs (1 to 5 atoms): 99 to 150 s each on 8 vCPUs (AMD EPYC).", "search for open lines to the bond with the learned potential PET-MAD and D3(BJ) (100 atoms): 1,447 s on 16 vCPUs (AMD EPYC).", "r²SCAN+rVV10 search for a direct attack in the DFT code, with the learned potential PET-MAD choosing the steps, 5 runs (100 atoms): 1,331 to 7,494 s each on 16 vCPUs (AMD EPYC, Intel Xeon)."]}